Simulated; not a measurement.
{"formula": "Ca2Pd9As3", "space_group": "C2/c", "property": "relaxed structure and formation energy", "method": {"name": "r²SCAN", "program": "dft", "known_error": "On compounds other than oxides and halides in our tests, it missed measured formation enthalpies by 0.06 eV per atom and volumes by 1.6% on average. Its competing phases and elements may have used any of our builds. Put on one zero, their energies agreed within 0.13 meV per atom in nine of ten, but about one magnetic run in fifty ended in another state."}, "notes": ["A learned potential took the relaxation's first steps, and DFT finished it. No distortion of lower symmetry was looked for, except any that an order of spins or orbitals brings, so the crystal may be unstable against one.", "The hull is built from a list of measured and predicted phases of these elements, in the same method. Most of those were relaxed by a learned potential and then loosely by DFT, which in a few left the potential's cell as it was.", "In our tests the cohesive energies of 22 transition metals missed by 0.4 eV per atom on average, and a compound carries its elements' errors in proportion.", "The states at the Fermi level are averaged over about 0.1 eV.", "A label such as Pd1 counts that element's sites, in the structure's order.", "The formation energy is relative to fcc Ca, fcc Pd (ferromagnetic in r²SCAN, unlike the real metal; the moments lower that metal by about 10 meV per Pd atom) and black As (not its usual form).", "Our list of phases has no other structure of this formula, so none was compared."], "values": {"formation_energy_eV_per_atom": -0.629, "energy_above_hull_meV_per_atom": 20, "cohesive_energy_eV_per_atom": 4.18, "band_gap_eV": 0.0, "states_at_fermi_level_per_eV_per_atom": 0.49, "unenhanced_sommerfeld_coefficient_mJ_per_K2_per_mol_of_atoms": 1.16, "density_g_per_cm3": 8.91, "volume_Å3_per_atom": 16.8, "magnetic_order": "none", "dimensions_of_bonding": 3, "is_polar": false, "nearest_neighbours_Å": {"Pd–As": 2.45, "Ca–Pd": 2.89}, "neighbours": {"Ca": "11 Pd at 2.89 to 3.29 Å and 6 As at 3.31 to 3.55 Å", "Pd1 and Pd4": "2 As at 2.45 to 2.50 Å (130 to 140° apart), 8 Pd at 2.80 to 3.10 Å and 2 Ca at 3.07 to 3.25 Å", "Pd2": "3 As (1 at 2.47 and 2 at 2.80 Å), 6 Pd at 2.81 to 2.99 Å and 3 Ca (1 at 3.00, 1 at 3.02 and 1 at 3.07 Å)", "Pd3": "3 As (1 at 2.57 and 2 at 2.67 Å), 8 Pd at 2.74 to 3.10 Å and 2 Ca at 3.13 and 3.29 Å", "Pd5": "3 As (1 at 2.54, 1 at 2.62 and 1 at 2.67 Å), 5 Pd at 2.75 to 2.91 Å and 3 Ca (1 at 2.89, 1 at 2.98 and 1 at 3.05 Å)", "As1": "8 Pd at 2.50 to 2.80 Å and 4 Ca (2 at 3.31 and 2 at 3.46 Å) [distorted AsPd₈Ca₄ icosahedron]", "As2": "8 Pd at 2.45 to 2.80 Å and 2 Ca at 3.32 and 3.35 Å"}, "lowest_mixture_of_other_formulas": [{"formula": "Ca3Pd20As6", "space_group": "Fm-3m", "share_of_atoms": 0.431, "formation_energy_eV_per_atom": -0.57, "structure_is_from": "Alexandria"}, {"formula": "CaPd4As2", "space_group": "P4_2/mnm", "share_of_atoms": 0.354, "formation_energy_eV_per_atom": -0.704, "structure_is_from": "Alexandria"}, {"formula": "Ca2Pd6As", "space_group": "R-3m", "share_of_atoms": 0.214, "formation_energy_eV_per_atom": -0.716, "structure_is_by_analogy": true}], "energy_above_that_mixture_meV_per_atom": 20}, "structure": {"cell": {"a": 13.631, "b": 7.611, "c": 10.123, "beta": 116.37}, "sites": [["Ca", "8f", 0.1739, 0.0876, 0.2441], ["Pd", "4e", 0, 0.3548, 0.25], ["Pd", "8f", 0.0544, 0.0624, 0.9148], ["Pd", "8f", 0.0932, 0.4069, 0.0271], ["Pd", "8f", 0.1041, 0.3198, 0.748], ["Pd", "8f", 0.232, 0.4145, 0.4375], ["As", "4c", 0.25, 0.25, 0], ["As", "8f", 0.0895, 0.2431, 0.5049]], "relaxed_in": "r²SCAN", "before_relaxation": {"source": "a calculated one from the Alexandria database", "space_group": "C2/c", "cell": {"a": 13.588, "b": 7.834, "c": 10.077, "beta": 116.2}, "sites": [["Ca", "8f", 0.1711, 0.088, 0.2476], ["Pd", "4e", 0, 0.3698, 0.25], ["Pd", "8f", 0.057, 0.0705, 0.9199], ["Pd", "8f", 0.0969, 0.41, 0.0345], ["Pd", "8f", 0.1054, 0.3169, 0.7452], ["Pd", "8f", 0.2304, 0.4121, 0.4292], ["As", "4c", 0.25, 0.25, 0], ["As", "8f", 0.0869, 0.2364, 0.498]]}}, "notes_on_the_results": {"notes": ["Through its 6 As, Ca shares faces with 2 Pd, edges with 7 Ca and 9 Pd, and corners with 4 Ca (Ca–As–Ca 174 to 180°) and 24 Pd. Through their 2 As, Pd1 and Pd4 each share edges with 2 Ca, and corners with 4 Ca and 14 Pd (Pd–As–Pd 65 to 180°). Through their 3 As, Pd2 and Pd5 each share a face with 1 Ca, edges with 2 Ca and 3 Pd, and corners with 5 Ca and 15 Pd (Pd–As–Pd 65 to 180°). Through its 3 As, Pd3 shares edges with 2 Ca and 3 Pd, and corners with 8 Ca and 15 Pd (Pd–As–Pd 71 to 180°).", "No lower state came from starting with parallel spins."]}, "run_times": {"relaxation_and_ground_state": ["The learned potential PET-MAD, first guess at the structure, which DFT may not use (28 atoms): 14 s on 4 vCPUs (AMD EPYC).", "r²SCAN single point, 4 runs (28 atoms): from 15 s (72 k-points, light settings) to 64 s (200 k-points) on 16 vCPUs, summing to 2.6 min.", "r²SCAN single point (28 atoms, 72 k-points, spin-polarised, light settings): 55 s on 4 vCPUs (AMD EPYC 9R45).", "r²SCAN relaxation (28 atoms, 100 k-points, 5 steps): 64 s on 16 vCPUs (Intel Xeon).", "r²SCAN single point with band energies (28 atoms, 100 k-points, bands at 154 k-points): 4 s on one H100 GPU.", "Together these used 64 vCPU-minutes and 4 s of an H100."]}}